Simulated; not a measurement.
{"formula": "Cs4RbPu3O12", "space_group": "I4/mmm", "property": "band gap", "method": {"name": "HSE06, without phonons or spin–orbit coupling", "program": "dft", "known_error": "We have no test on such magnets, and in our tests on four magnetic dioxides of actinides HSE06 missed the measured gap by 0.3 eV on average."}, "notes": ["The least direct gap is taken within one spin.", "Spin–orbit coupling, which is left out, splits a partly filled f shell, and may change this gap markedly.", "Coordinates of k are in the reciprocal axes of the conventional cell.", "The remaining notes are on the crystal's structure and ground state.", "A partly filled 5f shell has several states in r²SCAN, and a calculation can end in one that is up to 0.1 eV per atom above the lowest, with another gap and another ranking of the magnetic orders. An order of the 5f electrons can distort a crystal far more here than it really does: in our tests it strained a cubic one by 3.5%.", "r²SCAN puts the filled 5f levels of plutonium too high and the empty ones too low, so the real gap may be much wider than r²SCAN's, as it was by 1.5 to 2 eV in our tests of three dioxides.", "r²SCAN can choose the wrong magnetic order, or give one to a crystal that really has none."], "caution": "The crystal's structure or ground state is in some doubt; see the notes after the results.", "structure": {"cell": {"a": 8.982, "c": 8.944}, "sites": [["Cs", "8f", 0.25, 0.25, 0.25], ["Rb", "2a", 0, 0, 0], ["Pu", "2b", 0, 0, 0.5], ["Pu", "4c", 0, 0.5, 0], ["O", "4d", 0, 0.5, 0.25], ["O", "4e", 0, 0, 0.2959], ["O", "8i", 0.2987, 0, 0], ["O", "8j", 0.2607, 0.5, 0]], "relaxed_in": "r²SCAN", "starting_structure": "a calculated one from the Alexandria database"}, "values": {"band_gap_eV": 2.12, "gap_type": "indirect", "valence_top_at": "zone-boundary point k = (0.5, 0.5, 0.5)", "conduction_bottom_at": "Γ", "least_direct_gap_eV": 2.2, "least_direct_gap_at": "Γ", "band_gap_with_spin_orbit_eV": null}, "ground_state": {"method": "r²SCAN", "program": "dft", "energy_above_hull_meV_per_atom": 10, "band_gap_eV": 0.41, "band_gap_with_spin_orbit_eV": 0.3, "magnetic_order": "ferrimagnetic"}, "notes_on_the_results": {"notes": ["Both edges belong to the majority spin.", "HSE06 with spin–orbit coupling isn't set up here for magnets. The change that the coupling makes in r²SCAN would leave a gap of 2.01 eV, but what it does to this partly filled shell there needn't hold in HSE06.", "The remaining notes are on the crystal's structure and ground state.", "The crystal's relaxation began in space group Im-3m with 20 atoms in the primitive cell, and didn't keep that symmetry.", "The ground state's moments on plutonium are the spins alone, without the orbital moments that spin–orbit coupling brings. The real moments on plutonium, and their order, may be quite different, or they may vanish."]}, "run_times": {"this_property": ["HSE06 single point with band energies, 2 runs (20 atoms, 3×3×3 k-mesh, bands at 6 k-points, spin-polarised): 4.2 to 5.8 min each on 16 vCPUs.", "PBEsol+U single point, 2 runs (20 atoms, 2×2×2 k-mesh, spin-polarised): 28 to 34 s each on 4 vCPUs (Intel Xeon).", "PBEsol+U search for the lowest filling of the orbitals (20 atoms, 2×2×2 k-mesh, spin-polarised, light settings): 79 s on 4 vCPUs (Intel Xeon).", "Together these used 2.8 vCPU-hours."]}}